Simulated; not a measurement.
{"material": "Pt(111) on Ta-ended Ta₂N(10−11) (ε-Fe₂N structure)", "family": "metal films on ceramics with which they would react", "design": {"metal": "Pt(111)", "substrate": "Ta2N(10-11):Ta"}, "interface": "Pt(111) on Ta-ended Ta₂N(10−11) (ε-Fe₂N structure)", "metal_structure": "fcc", "model": "A clean film on a clean face, at 0 K. It is strained to a common cell with at least six of its atoms to a layer, and never to a smaller one or a multiple of that, even where the two lattices match, so it usually meets the face at many different sites. The work of adhesion is the work to part them, or twice the metal's surface energy if that is less. The contact angle follows from it by the Young–Dupré equation.", "method": "r²SCAN+rVV10 with PAW at 450 eV, in the DFT code. The learned potential PET-MAD searched for the face's reconstruction and the film's placing, and DFT relaxed the lowest that it found, with the ceramic's lower half held and the film's outer layers rigid. There is no dipole correction. Each material's crystal and surface energy, and an insulator's band edges, were calculated once beforehand, and aren't among this design's timed runs.", "check_against_measurements": {"summary": "This method failed its check. On 45 pairs that would react, changes in the work of adhesion were 1.3 J/m² from those of liquid drops, mostly read at second hand, where 0.45 was allowed and predicting none gives 0.94. Under half of the large changes had the right sign. The drops' works were divided by 0.78, for temperature. A real drop lies on the products of its reaction, while this film lies on the unreacted crystal. The angle was not scored, and the height and any barrier are unchecked.", "properties": {}}, "warnings": ["This face's ending names its highest atoms, or an ionic crystal's highest cation, which needn't make up its whole outer plane."], "caution": "Some of these results are doubtful; see the notes after them.", "work_of_adhesion_J_per_m2": 4.2, "work_to_part_J_per_m2": 5.58, "work_to_part_before_sides_relax_J_per_m2": 6.64, "work_to_part_by_PET_MAD_J_per_m2": 4.77, "given_back_as_sides_relax_J_per_m2": {"film": 0.81, "ceramic": 0.25}, "contact_angle_degrees": 0, "metal_surface_energy_J_per_m2": 2.1, "ceramic_surface_energy_mean_of_both_faces_J_per_m2": 3.28, "first_layer_above_highest_ceramic_atom_angstrom": 1.63, "first_layer_to_nearest_ceramic_atom": {"Pt–Ta": {"least_angstrom": 2.41, "mean_angstrom": 2.63, "film_atoms": 16, "film_atoms_near_the_least": 14, "near_means_within_angstrom": 0.35}, "Pt–N": {"least_angstrom": 2.96, "mean_angstrom": 3.6, "film_atoms": 16, "film_atoms_near_the_least": 3, "near_means_within_angstrom": 0.35}}, "in_the_top_angstrom_of_a_cell_of_the_bare_face": "3 Ta", "area_angstrom2": 106.4, "film_principal_strains": [0.0254, -0.0284], "angle_as_laid_between_film_shortest_in_plane_bond_and_face_shortest_repeat_degrees": 8.5, "k_mesh": [4, 2, 1], "crystals": ["Ta₂N is indexed in P-31m, with a = 5.279 Å, c = 4.921 Å, as DFT relaxed it. It started from the Materials Project's entry mp-1079438, which PET-MAD relaxed first."], "structure_relaxed_by_PET_MAD": {"cell_angstrom": [[5.286, 4.913, 0.0], [-11.078, 9.826, 0.0], [0.0, 0.0, 28.906]], "elements": ["Ta", "Ta", "Ta", "Ta", "Ta", "Ta", "Ta", "Ta", "Ta", "N", "N", "N", "Ta", "Ta", "Ta", "N", "N", "N", "Ta", "Ta", "Ta", "N", "N", "N", "Ta", "Ta", "Ta", "Ta", "Ta", "Ta", "Ta", "Ta", "Ta", "Ta", "Ta", "Ta", "N", "N", "N", "Ta", "Ta", "Ta", "N", "N", "N", "Ta", "Ta", "Ta", "N", "N", "N", "Ta", "Ta", "Ta", "Ta", "Ta", "Ta", "Ta", "Ta", "Ta", "Ta", "Ta", "Ta", "N", "N", "N", "Ta", "Ta", "Ta", "N", "N", "N", "Ta", "Ta", "Ta", "N", "N", "N", "Ta", "Ta", "Ta", "Pt", "Pt", "Pt", "Pt", "Pt", "Pt", "Pt", "Pt", "Pt", "Pt", "Pt", "Pt", "Pt", "Pt", "Pt", "Pt", "Pt", "Pt", "Pt", "Pt", "Pt", "Pt", "Pt", "Pt", "Pt", "Pt", "Pt", "Pt", "Pt", "Pt", "Pt", "Pt", "Pt", "Pt", "Pt", "Pt", "Pt", "Pt", "Pt", "Pt", "Pt", "Pt", "Pt", "Pt", "Pt", "Pt", "Pt", "Pt", "Pt", "Pt", "Pt", "Pt", "Pt", "Pt", "Pt", "Pt", "Pt", "Pt", "Pt", "Pt", "Pt", "Pt", "Pt", "Pt"], "positions_angstrom": [[-3.874, 8.051, 14.625], [-2.169, 3.17, 14.678], [-5.917, 12.919, 14.605], [-6.73, 7.663, 14.179], [0.341, 7.709, 14.162], [2.389, 2.777, 14.149], [-3.752, 10.85, 13.84], [-1.787, 5.919, 13.695], [0.152, 1.0, 13.882], [-1.71, 10.708, 13.287], [0.245, 5.817, 13.255], [-8.904, 10.688, 13.326], [-4.882, 5.658, 13.189], [2.328, 5.685, 13.125], [-6.811, 10.605, 13.015], [-3.339, 7.163, 12.805], [-1.412, 2.232, 12.939], [-5.275, 12.072, 12.806], [-9.141, 8.754, 12.596], [-1.939, 8.796, 12.528], [-0.009, 3.83, 12.625], [-6.992, 8.615, 12.258], [0.211, 8.635, 12.221], [2.138, 3.719, 12.248], [-4.85, 8.451, 11.936], [-2.92, 3.574, 11.971], [-6.784, 13.438, 11.957], [-7.213, 6.68, 11.362], [0.02, 6.689, 11.343], [-9.153, 11.587, 11.371], [-2.886, 6.42, 10.894], [-0.944, 1.52, 10.951], [-4.792, 11.332, 10.904], [-7.178, 9.478, 10.26], [0.039, 9.491, 10.27], [1.97, 4.566, 10.273], [-5.033, 9.366, 9.996], [-3.102, 4.453, 9.996], [4.115, 4.453, 9.996], [-10.112, 9.261, 9.728], [-2.895, 9.261, 9.728], [-0.965, 4.348, 9.728], [-1.424, 10.784, 9.438], [0.506, 5.871, 9.438], [-8.641, 10.784, 9.438], [-5.249, 7.405, 9.107], [1.968, 7.405, 9.107], [-7.18, 12.318, 9.107], [-3.124, 7.325, 8.883], [-1.193, 2.412, 8.883], [-5.054, 12.238, 8.883], [-2.916, 12.102, 8.646], [-0.985, 7.188, 8.646], [0.946, 2.275, 8.646], [-3.265, 5.369, 8.083], [3.951, 5.369, 8.083], [-5.196, 10.282, 8.083], [-1.098, 9.999, 7.452], [0.833, 5.086, 7.452], [-8.314, 9.999, 7.452], [-3.331, 8.173, 6.89], [-1.4, 3.26, 6.89], [-5.261, 13.086, 6.89], [-8.413, 8.068, 6.614], [-1.196, 8.068, 6.614], [0.734, 3.155, 6.614], [-6.277, 8.058, 6.505], [0.939, 8.058, 6.505], [2.87, 3.144, 6.505], [-4.723, 9.529, 6.042], [-2.792, 4.616, 6.042], [4.425, 4.616, 6.042], [-3.233, 11.056, 5.957], [-1.303, 6.143, 5.957], [0.628, 1.229, 5.957], [-6.467, 6.242, 5.5], [0.75, 6.242, 5.5], [-8.397, 11.155, 5.5], [-4.422, 5.922, 5.64], [2.795, 5.922, 5.64], [-6.352, 10.836, 5.64], [-0.622, 9.804, 16.018], [3.564, 12.29, 16.108], [1.923, 10.136, 15.694], [-2.064, 12.223, 16.575], [-3.286, 9.761, 16.479], [0.52, 12.196, 16.798], [-4.645, 12.132, 16.613], [-0.656, 14.826, 15.422], [-6.06, 14.702, 16.428], [-2.166, 17.088, 16.549], [-3.328, 14.646, 16.434], [-7.394, 16.967, 16.865], [-8.827, 14.783, 15.734], [-4.836, 17.171, 16.276], [-10.049, 17.243, 16.575], [-6.368, 19.589, 16.122], [0.852, 10.476, 18.829], [-0.484, 8.095, 18.731], [3.539, 10.581, 18.657], [-0.667, 13.051, 18.93], [-1.857, 10.495, 18.804], [2.118, 12.964, 18.822], [-3.351, 13.026, 18.888], [-4.61, 10.504, 18.843], [-4.729, 15.503, 18.789], [-6.045, 12.996, 18.857], [-2.024, 15.454, 18.769], [-6.109, 18.006, 18.882], [-7.45, 15.362, 18.932], [-3.476, 17.944, 18.773], [-8.827, 17.959, 18.899], [-10.133, 15.488, 18.681], [2.158, 11.352, 21.14], [0.868, 8.896, 21.14], [-0.422, 6.439, 21.14], [0.742, 13.809, 21.14], [-0.548, 11.352, 21.14], [-1.838, 8.896, 21.14], [-1.965, 13.809, 21.14], [-3.254, 11.352, 21.14], [-3.381, 16.266, 21.14], [-4.671, 13.809, 21.14], [-5.961, 11.352, 21.14], [-4.797, 18.722, 21.14], [-6.087, 16.266, 21.14], [-7.377, 13.809, 21.14], [-7.504, 18.722, 21.14], [-8.794, 16.266, 21.14], [-0.506, 9.715, 23.406], [3.49, 12.171, 23.406], [2.2, 9.715, 23.406], [-1.922, 12.171, 23.406], [-3.212, 9.715, 23.406], [0.784, 12.171, 23.406], [-4.629, 12.171, 23.406], [-0.632, 14.628, 23.406], [-6.045, 14.628, 23.406], [-2.049, 17.084, 23.406], [-3.339, 14.628, 23.406], [-7.461, 17.084, 23.406], [-8.751, 14.628, 23.406], [-4.755, 17.084, 23.406], [-10.168, 17.084, 23.406], [-6.172, 19.541, 23.406]]}, "structure_relaxed_by_DFT": {"cell_angstrom": [[5.286, 4.913, 0.0], [-11.078, 9.826, 0.0], [0.0, 0.0, 28.906]], "elements": ["Ta", "Ta", "Ta", "Ta", "Ta", "Ta", "Ta", "Ta", "Ta", "N", "N", "N", "Ta", "Ta", "Ta", "N", "N", "N", "Ta", "Ta", "Ta", "N", "N", "N", "Ta", "Ta", "Ta", "Ta", "Ta", "Ta", "Ta", "Ta", "Ta", "Ta", "Ta", "Ta", "N", "N", "N", "Ta", "Ta", "Ta", "N", "N", "N", "Ta", "Ta", "Ta", "N", "N", "N", "Ta", "Ta", "Ta", "Ta", "Ta", "Ta", "Ta", "Ta", "Ta", "Ta", "Ta", "Ta", "N", "N", "N", "Ta", "Ta", "Ta", "N", "N", "N", "Ta", "Ta", "Ta", "N", "N", "N", "Ta", "Ta", "Ta", "Pt", "Pt", "Pt", "Pt", "Pt", "Pt", "Pt", "Pt", "Pt", "Pt", "Pt", "Pt", "Pt", "Pt", "Pt", "Pt", "Pt", "Pt", "Pt", "Pt", "Pt", "Pt", "Pt", "Pt", "Pt", "Pt", "Pt", "Pt", "Pt", "Pt", "Pt", "Pt", "Pt", "Pt", "Pt", "Pt", "Pt", "Pt", "Pt", "Pt", "Pt", "Pt", "Pt", "Pt", "Pt", "Pt", "Pt", "Pt", "Pt", "Pt", "Pt", "Pt", "Pt", "Pt", "Pt", "Pt", "Pt", "Pt", "Pt", "Pt", "Pt", "Pt", "Pt", "Pt"], "positions_angstrom": [[-3.81, 8.082, 14.626], [-2.142, 3.235, 14.632], [-5.855, 12.928, 14.574], [-6.701, 7.715, 14.147], [0.343, 7.751, 14.155], [2.396, 2.83, 14.127], [-3.711, 10.867, 13.845], [-1.775, 5.937, 13.691], [0.17, 1.029, 13.901], [-1.702, 10.74, 13.262], [0.243, 5.826, 13.278], [-8.908, 10.721, 13.309], [-4.867, 5.653, 13.177], [2.319, 5.69, 13.097], [-6.813, 10.618, 12.984], [-3.345, 7.166, 12.805], [-1.42, 2.232, 12.925], [-5.278, 12.067, 12.785], [-9.14, 8.779, 12.527], [-1.932, 8.805, 12.469], [-0.003, 3.836, 12.554], [-6.99, 8.631, 12.231], [0.206, 8.655, 12.207], [2.136, 3.729, 12.222], [-4.832, 8.46, 11.913], [-2.924, 3.569, 11.931], [-6.789, 13.452, 11.929], [-7.185, 6.69, 11.344], [0.051, 6.682, 11.344], [-9.134, 11.594, 11.352], [-2.879, 6.421, 10.889], [-0.936, 1.519, 10.931], [-4.782, 11.335, 10.896], [-7.181, 9.479, 10.246], [0.038, 9.484, 10.241], [1.965, 4.568, 10.256], [-5.033, 9.366, 9.996], [-3.102, 4.453, 9.996], [4.115, 4.453, 9.996], [-10.112, 9.261, 9.728], [-2.895, 9.261, 9.728], [-0.965, 4.348, 9.728], [-1.424, 10.784, 9.438], [0.506, 5.871, 9.438], [-8.641, 10.784, 9.438], [-5.249, 7.405, 9.107], [1.968, 7.405, 9.107], [-7.18, 12.318, 9.107], [-3.124, 7.325, 8.883], [-1.193, 2.412, 8.883], [-5.054, 12.238, 8.883], [-2.916, 12.102, 8.646], [-0.985, 7.188, 8.646], [0.946, 2.275, 8.646], [-3.265, 5.369, 8.083], [3.951, 5.369, 8.083], [-5.196, 10.282, 8.083], [-1.098, 9.999, 7.452], [0.833, 5.086, 7.452], [-8.314, 9.999, 7.452], [-3.331, 8.173, 6.89], [-1.4, 3.26, 6.89], [-5.261, 13.086, 6.89], [-8.413, 8.068, 6.614], [-1.196, 8.068, 6.614], [0.734, 3.155, 6.614], [-6.277, 8.058, 6.505], [0.939, 8.058, 6.505], [2.87, 3.144, 6.505], [-4.723, 9.529, 6.042], [-2.792, 4.616, 6.042], [4.425, 4.616, 6.042], [-3.233, 11.056, 5.957], [-1.303, 6.143, 5.957], [0.628, 1.229, 5.957], [-6.467, 6.242, 5.5], [0.75, 6.242, 5.5], [-8.397, 11.155, 5.5], [-4.422, 5.922, 5.64], [2.795, 5.922, 5.64], [-6.352, 10.836, 5.64], [-0.675, 9.72, 15.843], [3.56, 12.196, 16.116], [1.9, 10.068, 15.717], [-2.143, 12.131, 16.498], [-3.319, 9.728, 16.503], [0.412, 12.109, 16.644], [-4.695, 12.102, 16.626], [-0.604, 14.847, 15.348], [-6.053, 14.63, 16.412], [-2.155, 17.042, 16.486], [-3.258, 14.575, 16.396], [-7.395, 16.869, 16.709], [-8.866, 14.637, 15.918], [-4.805, 17.071, 16.271], [-10.052, 17.11, 16.522], [-6.37, 19.521, 16.174], [0.845, 10.414, 18.688], [-0.479, 8.026, 18.658], [3.52, 10.505, 18.608], [-0.661, 12.98, 18.816], [-1.848, 10.421, 18.715], [2.109, 12.882, 18.692], [-3.336, 12.971, 18.814], [-4.614, 10.434, 18.784], [-4.715, 15.44, 18.708], [-6.047, 12.957, 18.792], [-2.006, 15.399, 18.705], [-6.117, 17.911, 18.758], [-7.458, 15.329, 18.829], [-3.471, 17.889, 18.7], [-8.821, 17.896, 18.782], [-10.144, 15.392, 18.631], [2.164, 11.309, 21.022], [0.874, 8.852, 21.022], [-0.416, 6.396, 21.022], [0.748, 13.765, 21.022], [-0.542, 11.309, 21.022], [-1.832, 8.852, 21.022], [-1.958, 13.765, 21.022], [-3.248, 11.309, 21.022], [-3.375, 16.222, 21.022], [-4.665, 13.765, 21.022], [-5.954, 11.309, 21.022], [-4.791, 18.678, 21.022], [-6.081, 16.222, 21.022], [-7.371, 13.765, 21.022], [-7.498, 18.678, 21.022], [-8.787, 16.222, 21.022], [-0.5, 9.671, 23.289], [3.496, 12.128, 23.289], [2.206, 9.671, 23.289], [-1.916, 12.128, 23.289], [-3.206, 9.671, 23.289], [0.79, 12.128, 23.289], [-4.622, 12.128, 23.289], [-0.626, 14.584, 23.289], [-6.039, 14.584, 23.289], [-2.043, 17.041, 23.289], [-3.333, 14.584, 23.289], [-7.455, 17.041, 23.289], [-8.745, 14.584, 23.289], [-4.749, 17.041, 23.289], [-10.162, 17.041, 23.289], [-6.166, 19.497, 23.289]]}, "work_of_adhesion_is_capped": "The calculated work to part is larger than the metal's own work of cohesion, so the work of adhesion is the latter. The work to part is the interface's, and a margin of under about 0.1 J/m² doesn't settle which would break first.", "notes_on_the_results": {"warnings": ["The first layer has been pulled out of shape. For 1 of its 16 Pt, the nearest atom of the film's other layers is 3.68 Å away, against 2.75 Å as it was laid. Parting the film just behind that layer wasn't calculated.", "By PET-MAD's energies of known phases, these two would react, by 0.45 eV an atom. This is their contact before any new phase has grown."]}, "run_times": ["search of a film's placings with PET-MAD (145 atoms): 237 s on 16 vCPUs (AMD EPYC).", "r²SCAN+rVV10 relaxation of a slab, 5 runs (64 to 145 atoms): 155 to 1,562 s each on 16 vCPUs (AMD EPYC, Intel Xeon)."]}